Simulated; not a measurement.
{"formula": "Dy2Co3Si5", "space_group": "Ibam", "property": "magnetic ground state among collinear orders", "method": {"name": "r²SCAN", "program": "our DFT code", "known_error": "On metals of V to Ni other than oxides and halides in our tests, it told rightly whether a magnet has a net moment or is an antiferromagnet in 82 of 96, made strong magnets' net moments 14% too large on average, and gave moments to 13 of 22 that have no magnetic order. Its competing phases and elements may have used any of our builds. Put on one zero, their energies agreed within 0.13 meV per atom in nine of ten, but about one magnetic run in fifty ended in another state."}, "notes": ["The moments are spins alone, and a site's is that within a sphere whose radius is about 0.4 of its atom's shortest bond.", "A label such as Co1 counts that element's sites, in the structure's order.", "Moments that are too large can reverse the polarisation's sign, as they do in iron.", "Dy is calculated as trivalent, with its 4f electrons held in the core, so their moment and levels are left out. Its PAW file is pslibrary's, regenerated with an added f projector that was set by agreement with VASP.", "In our tests r²SCAN made most magnetic metals' net moments too large, a few by over half. A weak moment can be several times too large, and even a large one may not be real."], "caution": "Some of these results are doubtful; see the notes after them.", "values": {"magnetic_order_without_4f_moments": "ferromagnetic", "kind_of_order_is_decided_in_this_method": true, "net_moment_without_4f_moments_μB_per_formula_unit": 0.61, "magnetisation_without_4f_moments_T": 0.049, "site_moments_without_4f_moments_μB": {"Co1": 0.64, "Co2": 0.04}, "spin_polarisation_at_fermi_level_percent_without_4f_moments": -8, "list_of_orders": [{"order": "parallel spins", "energy_meV_per_magnetic_atom": 0}, {"order": "spins opposed in none of the Co1–Co1 pairs at 2.76 Å and half at 7.33 Å", "energy_meV_per_magnetic_atom": 4.2}, {"order": "spins opposed in none of the Co1–Co1 pairs at 2.76 Å and all at 7.33 Å", "energy_meV_per_magnetic_atom": 10.5}, {"order": "spins opposed in half of the Co1–Co1 pairs at 2.76 Å and none at 7.33 Å (0.5 μB on Co)", "energy_meV_per_magnetic_atom": 30}, {"order": "spins opposed in all of the Co1–Co1 pairs at 2.76 Å and none at 7.33 Å (0.2 μB on Co)", "energy_meV_per_magnetic_atom": 42}]}, "structure": {"cell": {"a": 9.438, "b": 11.209, "c": 5.519}, "sites": [["Dy", "8j", 0.234, 0.3663, 0], ["Co", "4a", 0, 0, 0.25], ["Co", "8j", 0.1089, 0.6379, 0], ["Si", "4b", 0.5, 0, 0.25], ["Si", "8g", 0, 0.2278, 0.25], ["Si", "8j", 0.1569, 0.1006, 0]], "relaxed_in": "r²SCAN", "starting_structure": "a calculated one from the Materials Project"}, "ground_state": {"method": "r²SCAN", "program": "our DFT code", "energy_above_hull_meV_per_atom": 0}, "notes_on_the_results": {"notes": ["By their coarse meshes of k-points, the list's energies can be several meV off.", "The polarisation is averaged over about 0.1 eV, and is negative since it favours the minority spin.", "This is the lowest state found from nine collinear starts. The list's distances and energies, per magnetic atom, are from rougher runs with fewer k-points, on the structure relaxed from parallel spins. With the full k-points, and relaxed only where that promised a gain, the best other state lies 6.3 meV per magnetic atom higher. The list leaves out further states, from +34 up. The atoms that count as magnetic here are 1/3 of the Co."]}}